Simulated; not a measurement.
{"material": "amorphous Ge₃₂Sb₃₀Se₁₉Te₁₉", "family": "selector and phase-change alloys", "design": {"base": "Ge", "second": "Se", "second_percent": 19, "third": "Te", "third_percent": 19, "fourth": "Sb", "fourth_percent": 30}, "nominal_atomic_percent": {"Ge": 32.0, "Sb": 30.0, "Se": 19.0, "Te": 19.0}, "method": "A learned potential (a NEP) cooled 6 melts of about 100 atoms (starting temperature 1200 K) at 0.7 K/ps, under 0.3 GPa, and another, PET-MAD, annealed them. r²SCAN+rVV10 then relaxed each glass's atoms and volume at 0 K. The melts were cooled under a load, which was chosen to bring six trial glasses near their measured densities. So fast a quench leaves more disorder than a real glass has, and the composition may really crystallise or unmix. The cells were relaxed in r²SCAN+rVV10 at one k-point, without spin, first by VASP and then more tightly by our DFT code, which moved a cell's atoms by up to 0.08 Å. The density, the neighbours, the spectrum and HSE06's levels are our DFT code's, of the cells as it left them. The moduli, the formation energy and any dielectric constant are VASP's, of the cells as VASP had left them. A cell counts as relaxed if no force is over 0.15 eV/Å. A learned potential proposes how the ions follow a strain or a field, and directions in which it slides are pinned. That can leave one cell's modulus a fifth too high. The moduli are Voigt's averages, an upper bound. Neighbours are counted within 0.4 Å of the sum of their covalent radii but not across four-membered rings, and their means are over the atoms. The mean bond length averages each kind of bond's median. The formation energy is from the elements' crystals and molecules, whose runs had their own cutoff and k-meshes, with no correction. The electrons' responses are plain r²SCAN's. The spectrum is our DFT code's, of independent electrons on a 2×2×2 mesh, with the empty bands raised by HSE06's shift. Tauc's line is fitted where α is 100,000 to 400,000 per cm. The index is at 1550 nm, from that spectrum alone. The index leaves out the defects' absorption, below the Tauc gap or under 0.25 eV in r²SCAN. A nearly gapless cell's index can be a fifth from the others'. The gap between a cell's HSE06 levels is left out where its gap at Γ in r²SCAN+rVV10 is under 0.25 eV, as such a cell may have a lower state with spin. In plain r²SCAN the mean gap of the cells whose HSE06 gaps are given is 0.40 eV at Γ, but 0.15 eV on the spectrum's mesh, so a gap at Γ can overstate a cell's band gap.", "check_against_measurements": {"summary": "Against measurements on chalcogenide films and glasses, this method's mean error, and its root-mean-square error in a change, were: density 3% low and 4% (32 cases, and 1 with no value); Young's modulus 14% low and 20% (32 cases); index 7% high and 11% (18 cases); dielectric constant κ 4% high and 24% (8 cases, and 2 with no value); Tauc gap 22% low and 29% (27 cases). Over amorphous materials of all sorts, they were 1% high and 2% for 50 bond lengths, and 1% high and 13% for 53 coordination numbers. Between like materials the Tauc gap did no better than predicting no change. There were too few cases to judge dielectric constant κ. No formation energy or thermal conductivity was compared. The check didn't have our DFT code's relaxation, spectra and levels, so the errors with those are untested.", "properties": {"density": {"bar": "met", "least_change_taken_as_resolved": "10%"}, "Young's modulus": {"bar": "missed, with an error in a change of 20%, against a bar of 13% and 44% for predicting no change", "least_change_taken_as_resolved": "22%"}, "refractive index": {"bar": "missed, with an error in a change of 11%, against a bar of 3.5% and 22% for predicting no change", "least_change_taken_as_resolved": "13%"}, "mean bond length": {"bar": "missed, with an error in a change of 2.7% among films, against a bar of 2% and 22% for predicting no change", "least_change_taken_as_resolved": "4%"}, "mean coordination number": {"bar": "missed, with an error in a change of 13% (15% among films), against a bar of 10% and 69% for predicting no change", "least_change_taken_as_resolved": "17%"}}, "failed": {"Tauc gap, between like materials": "an error in a change of 29%, against a bar of 9% and 24% for predicting no change"}}, "density_g_per_cm3": {"mean": 5.503, "standard_error": 0.032, "cells": 6}, "youngs_modulus_gpa": null, "refractive_index": {"mean": 4.751, "standard_error": 0.111, "cells": 6}, "tauc_gap_ev": {"mean": 0.379, "standard_error": 0.05, "cells": 6}, "mean_coordination": {"mean": 3.033, "standard_error": 0.019, "cells": 6}, "mean_bond_length_angstrom": {"mean": 2.667, "standard_error": 0.005, "cells": 6}, "formation_energy_ev_per_atom": {"mean": 0.014, "standard_error": 0.002, "cells": 6}, "reuss_lower_bound_on_youngs_modulus_gpa": null, "neighbours": {"Ge": {"Ge": {"number": 1.146, "median_distance_angstrom": 2.494}, "Sb": {"number": 0.885, "median_distance_angstrom": 2.703}, "Se": {"number": 0.911, "median_distance_angstrom": 2.434}, "Te": {"number": 0.839, "median_distance_angstrom": 2.686}}, "Sb": {"Ge": {"number": 0.944, "median_distance_angstrom": 2.703}, "Sb": {"number": 1.222, "median_distance_angstrom": 2.911}, "Se": {"number": 0.411, "median_distance_angstrom": 2.65}, "Te": {"number": 0.606, "median_distance_angstrom": 2.892}}, "Se": {"Ge": {"number": 1.535, "median_distance_angstrom": 2.434}, "Sb": {"number": 0.649, "median_distance_angstrom": 2.65}}, "Te": {"Ge": {"number": 1.412, "median_distance_angstrom": 2.686}, "Sb": {"number": 0.956, "median_distance_angstrom": 2.892}}}, "spectrum": {"note": "Near and below the gap it includes the defect states that so fast a quench leaves. There one cell's transition can dominate, and so coarse a mesh can exaggerate it. Points that those lowest transitions dominate are left out.", "photon_energy_ev": [0.9, 1.4, 1.9, 2.4, 2.9, 3.4], "epsilon_2": [10.257, 12.24, 15.551, 17.114, 17.348, 16.381]}, "each_cells_hse06_gap_between_levels_at_gamma_ev": [0.456, 0.369, 0.514, null, 0.63, 0.834], "hse06_shift_of_the_spectrum_ev": 0.242, "each_cells_refractive_index": [4.503, 4.746, 4.425, 4.931, 5.156, 4.723], "notes_on_the_results": {"why_null": "Values of youngs_modulus_gpa and reuss_lower_bound_on_youngs_modulus_gpa that aren't known to be sound are left out.", "remarks": ["Cell 1 gave no response to a field. As VASP had left it, its ε∞ was very uneven or far too large, as a level in the gap can make it, and is left out.", "Cell 2 gave no response to a field. As VASP had left it, its gap in r²SCAN is under 0.25 eV, which is too narrow for a finite field.", "Cell 3 gave no response to a field. As VASP had left it, its gap in r²SCAN is under 0.25 eV, which is too narrow for a finite field.", "Cell 4 gave no response to a field. As VASP had left it, its gap in r²SCAN is under 0.25 eV, which is too narrow for a finite field.", "HSE06's highest filled and lowest empty levels at Γ may be a defect's.", "HSE06's shift is how much further apart it puts the six levels on each side of the gap, on average, than r²SCAN does.", "Tauc's line is fitted to the cells' mean r²SCAN spectrum of independent electrons, raised by HSE06's shift, where α is 100,000 to 400,000 cm⁻¹.", "The cells that have a spectrum have a mean density of 5.503 g/cm³.", "These cells' mean spectrum absorbs at the index's wavelength (α is about 90,000 cm⁻¹), so that figure is the real part."]}, "run_times": ["melt and quench on a learned NEP in LAMMPS, and an anneal on PET-MAD-S 1.6, 6 runs (100 atoms): 1,078 to 1,166 s each on 4 vCPUs (AMD EPYC).", "r²SCAN+rVV10 relaxation in our DFT code, 6 runs (100 atoms): 73 to 147 s each on 8 vCPUs (AMD EPYC, Intel Xeon).", "r²SCAN optical spectrum and HSE06 levels in our DFT code, 6 runs (100 atoms): 119 to 280 s each on 16 vCPUs (AMD EPYC)."]}